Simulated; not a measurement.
{"step": "BH2F* → BH2* + F*", "face": "Mo(110)", "about": "Part of a network of reactions for the thermal atomic layer deposition of Mo on itself. The slab was cut from the crystal at rev-vdW-DF2's lattice (a = 3.149 Å), and is 6.7 Å thick, with its lowest 50% of atoms held. In rev-vdW-DF2's tests of this slab with Cl, CO and an adatom, a finer k-mesh than the energies' moved an energy of adsorption by up to 0.03 eV (1.5%), a wider cell (where the site was the same) by 0.02 eV (0.8%), and more held layers by 0.02 eV (0.9%), where the percentages are of those energies' mean size. ", "method": "Plane-wave PAW DFT in our DFT code. rev-vdW-DF2 made the structures and vibrations, from starts that learned potentials proposed, and r²SCAN+rVV10, optB88-vdW and RPBE are single points on those structures. optB88-vdW is close kin to rev-vdW-DF2, so their agreement shows little, and RPBE has no dispersion, so it binds large fragments too weakly. A star marks what is adsorbed. Each fragment is alone in its cell on a clean face, where a film that grows is crowded and rough. Energies are electronic, with no zero-point energy unless they say so. The slab is Mo64, with its lowest 32 atoms held, in a cell of 1.12 nm² by 22.5 Å, with a dipole correction. Its k-mesh is 2×2 shifted for structures and 3×3 for energies, which are extrapolated from a Gaussian smearing of 0.2 eV. Each energy had a search for lower electronic states. rev-vdW-DF2's also tested for a magnet, and the other methods have spin only where it found one. Wavenumbers are with the slab held still, so by the reduced mass the stretch of a bond to one of its atoms is too low, by up to about half where that atom is much the lighter. Reactants and products are each at their lowest found, and apart, from runs that aren't among those timed here. Free molecules and solids were relaxed in rev-vdW-DF2 too, in cells and meshes of their own, and each method has one cutoff for them and the slab. Atoms count as bonded within 1.22 times the sum of their covalent radii plus 0.1 Å, and hollows of different stacking aren't told apart.", "search": "The learned potential PET-MAD began 18 scans and 40 guesses with the bonds half made, and refined the lowest, which it also tried at 24 other places. Another learned potential climbed from 32 copies of the lowest tops. DFT tried 3 of the lowest paths, and a lower one may exist. Moves between sites and conformers are taken to be faster than the step. One calculator jumped between all these structures, which is the likely cause of any warning on its trajectory's energy.", "known_errors": ["Against 15 barriers of small molecules on Ru, Rh, Ir and NiAl, derived from measurements (three are those of functionals that match molecular beams, one of them RPBE), the mean absolute error was 0.41 eV (46% of the mean size) in rev-vdW-DF2, 0.50 (55%) in r²SCAN+rVV10, 0.35 (39%) in optB88-vdW and 0.16 (18%) in RPBE. On average rev-vdW-DF2 put the 7 from the gas 0.56 eV (77%) too low, the 5 splittings on the surface 0.29 eV (31%) too low and the 3 recombinations 0.28 eV (22%) too high. In rev-vdW-DF2, 29 differences between them of over 0.2 eV (0.87 on average) were 58% off, and 86% had the right sign. So rev-vdW-DF2 missed our pass mark (0.2 eV and 25%, with differences under 50% off and 85% right in sign). RPBE met it. Trends between faces are barely tested. No measured case had a halogen, a precursor or a large ligand, or was on Mo or a silicide.", "A random 162 steps were searched again on PET-MAD alone, about three times as hard and from another seed. In rev-vdW-DF2 its top was over 0.1 eV lower (about 14% of a typical barrier) in 24, and that much higher in 11. Only 10 of the lower ones were converged saddles that lead to the products, and those were at most 0.5 eV lower.", "As a test of the program alone, VASP made r²SCAN+rVV10 single points on the same structures for 1099 steps of smaller fragments without spin. Its barriers differed from our DFT code's by a mean 0.004 eV (0.6% of their mean size), and by at most 0.03."], "outcome": "The top is a saddle that was converged on DFT's forces, with a negative curvature along its mode. DFT relaxations from its two sides gave the structures before and after it. Those could stop at 0.05 eV/Å, so either may be a shelf and no true minimum.", "top_above_the_reactants_eV": {"rev-vdW-DF2": 0.6, "r²SCAN+rVV10": 0.64, "optB88-vdW": 0.6, "RPBE": 0.62, "range": "0.04 eV, 7% of their mean size (0.04 eV without RPBE)"}, "top_above_the_free_molecule_eV": {"rev-vdW-DF2": -1.45, "r²SCAN+rVV10": -1.66, "optB88-vdW": -1.34, "RPBE": -0.86, "range": "0.80 eV, 60% of their mean size (0.32 eV without RPBE)", "signs": "agree"}, "reaction_energy_eV": {"rev-vdW-DF2": -0.27, "r²SCAN+rVV10": -0.41, "optB88-vdW": -0.3, "RPBE": -0.19, "range": "0.22 eV, 75% of their mean size (0.14 eV without RPBE)", "signs": "agree"}, "rates": {"about": "By transition-state theory, at kT/h over the highest in free energy of the top and the two sides, with no tunnelling, diffusion or count of equivalent paths. Where two fragments meet, a constant is per site, and is to be multiplied by both coverages. The adsorbate's atoms vibrate harmonically on a rigid slab, with imaginary modes and those under 50 cm⁻¹ raised to that, which understates the entropy of what is loosely bound.", "°C": [200, 300, 400], "forward": {"rev-vdW-DF2_zero_point_change_to_the_top_eV": -0.05, "rev-vdW-DF2_prefactor_over_the_top_at_300_°C_per_s": "4.5e+12", "log10_rate_constant_per_s": {"rev-vdW-DF2": [6.7, 7.8, 8.6], "r²SCAN+rVV10": [6.4, 7.5, 8.3], "optB88-vdW": [6.8, 7.9, 8.6], "RPBE": [6.6, 7.7, 8.5], "range": [0.4, 0.4, 0.3], "range_without_RPBE": [0.4, 0.4, 0.3]}}, "backward": {"rev-vdW-DF2_zero_point_change_to_the_top_eV": 0.02, "rev-vdW-DF2_prefactor_over_the_top_at_300_°C_per_s": "3.0e+12", "log10_rate_constant_per_s": {"rev-vdW-DF2": [2.9, 4.6, 5.7], "r²SCAN+rVV10": [1.2, 3.1, 4.5], "optB88-vdW": [2.8, 4.4, 5.6], "RPBE": [3.7, 5.2, 6.3], "range": [2.5, 2.1, 1.8], "range_without_RPBE": [1.7, 1.5, 1.2]}}, "from_the_gas": {"about": "Of an ideal gas that is trapped at every collision, and then either leaves or takes this step, on 15 sites a nm².", "collisions_per_site_and_s_at_10_Pa": [14000.0, 13000.0, 12000.0], "log10_chance_per_collision": {"rev-vdW-DF2": [0.0, 0.0, 0.0], "r²SCAN+rVV10": [0.0, 0.0, 0.0], "optB88-vdW": [0.0, 0.0, 0.0], "RPBE": [0.0, 0.0, 0.0], "range": [0.0, 0.0, 0.0], "range_without_RPBE": [0.0, 0.0, 0.0]}}}, "in_rev-vdW-DF2": {"apart": {"BH2F*": "B to 3 Mo; H to 1 Mo (×2); F to 1 Mo", "BH2*": "B to 4 Mo; H to 1 Mo (×2)", "F*": "F to 3 Mo"}, "along_the_path": {"before": {"eV_against_the_top_on_the_structures_mesh": -0.63, "parting_B1–F4_Å": 1.36, "bonded": "B to 3 Mo; H to 1 Mo (×2)"}, "top": {"eV_against_the_top_on_the_structures_mesh": 0.0, "parting_B1–F4_Å": 1.97, "bonded": "B to 3 Mo; H to 1 Mo (×2); F to 1 Mo"}, "after": {"eV_against_the_top_on_the_structures_mesh": -0.89, "parting_B1–F4_Å": 3.74, "bonded": "B to 4 Mo; H to 1 Mo (×2); F to 3 Mo"}}, "at_the_top": {"bonds_to_the_slab_Å": {"B1–Mo(s)": [2.21, 2.21, 2.45], "H2–Mo(s)": [2.06], "H3–Mo(s)": [2.06], "F4–Mo(s)": [2.04]}, "own_bonds_Å": {"B1–H2": 1.25, "B1–H3": 1.25}, "bader_charge_e": -1.03, "bader_charges_e": {"B1": 0.7, "H2": -0.53, "H3": -0.53, "F4": -0.68}, "work_function_eV": {"clean": 4.84, "with_it": 4.95}, "d_band_centre_of_the_bonded_atoms_when_clean_eV": -0.21, "largest_move_of_a_slab_atom_Å": 0.15, "wavenumbers_cm-1": "358i 138 187 399 423 451 585 669 789 1081 2113 2217", "structure_Å": "B1 0.00 0.00 1.54; H2 -0.41 -1.07 2.05; H3 0.87 0.74 2.06; F4 -1.52 1.08 2.16; Mo(s) -0.64 -1.49 0.05; Mo(s) -1.63 1.15 0.12; Mo(s) 1.19 1.10 0.05"}}, "notes": ["No barrier was sought between the gas and its adsorbed state."], "run_times": ["a search for a fragment's poses with the learned potential PET-MAD (68 atoms): 134 s on 16 vCPUs (Intel Xeon).", "a search for a step's saddles with the learned potential PET-MAD (68 atoms): 687 s on 16 vCPUs (Intel Xeon).", "rev-vdW-DF2 search for a saddle and its ends in our DFT code, with the learned potential PET-MAD choosing the steps (68 atoms): 1,835 s on 16 vCPUs (Intel Xeon).", "rev-vdW-DF2 relaxation of a slab in our DFT code (64 atoms): 29 s on 16 vCPUs (AMD EPYC).", "rev-vdW-DF2 single point on a slab in our DFT code, with a search for lower electronic states, 3 runs (64 to 68 atoms): 19 to 260 s each on 16 vCPUs (AMD EPYC).", "r²SCAN+rVV10 single point on a slab in our DFT code, with a search for lower electronic states, 2 runs (64 to 68 atoms): 123 to 136 s each on 16 vCPUs (AMD EPYC).", "optB88-vdW single point on a slab in our DFT code, with a search for lower electronic states, 2 runs (64 to 68 atoms): 37 to 45 s each on 16 vCPUs (AMD EPYC).", "RPBE single point on a slab in our DFT code, with a search for lower electronic states, 2 runs (64 to 68 atoms): 32 to 115 s each on 16 vCPUs (AMD EPYC, Intel Xeon).", "searches for saddles and their ends with a learned potential, and not DFT (68 atoms): 12 s on one shared H100.", "rev-vdW-DF2 force constants of an adsorbate by finite differences in our DFT code (68 atoms): 522 s on 16 vCPUs (Intel Xeon)."]}